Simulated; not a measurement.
{"formula": "C6H15ClN2S", "space_group": "P-1", "property": "band gap under pressure", "method": {"name": "r²SCAN+rVV10, from cells of slightly less and more volume with the shape and atoms relaxed, at 0 K", "program": "dft", "known_error": "In our tests of r²SCAN on nine mostly stiff crystals without moments, the gap's dE/d ln V was on average 1.0 eV from the measured one and its dE/dP 7 meV per GPa, though a soft crystal's error per GPa can be many times that."}, "notes": ["Its molecules, chains or layers are only weakly bound to one another, so the modulus, and any slope per GPa, is rough.", "The remaining notes are on the crystal's structure and ground state.", "In a crystal of molecules, the gap in r²SCAN+rVV10 was typically 35 to 45% narrower than by G₀W₀ in our tests."], "caution": "Some of these results are doubtful; see the notes after them.", "values": {"gap_slope_with_pressure_meV_per_GPa": -25.6, "gap_slope_with_log_volume_eV": 0.34, "least_direct_gap_slope_with_log_volume_eV": 0.38, "hydrostatic_bulk_modulus_GPa": 13.1}, "structure": {"cell": {"a": 5.93, "b": 7.454, "c": 10.591, "alpha": 80.59, "beta": 79.86, "gamma": 88.17}, "sites": [["C", "2i", 0.0992, 0.0983, 0.3098], ["C", "2i", 0.1109, 0.264, 0.6155], ["C", "2i", 0.2073, 0.6136, 0.2434], ["C", "2i", 0.2271, 0.9291, 0.2763], ["C", "2i", 0.2431, 0.7534, 0.7624], ["C", "2i", 0.3468, 0.6874, 0.8805], ["H", "2i", 0.0147, 0.9264, 0.5965], ["H", "2i", 0.0169, 0.184, 0.8109], ["H", "2i", 0.0334, 0.1672, 0.1172], ["H", "2i", 0.0293, 0.2978, 0.53], ["H", "2i", 0.0957, 0.5182, 0.2166], ["H", "2i", 0.2081, 0.3794, 0.6282], ["H", "2i", 0.2273, 0.1966, 0.3183], ["H", "2i", 0.2245, 0.1473, 0.6069], ["H", "2i", 0.2726, 0.5543, 0.3311], ["H", "2i", 0.2884, 0.7702, 0.956], ["H", "2i", 0.2961, 0.5454, 0.9167], ["H", "2i", 0.3279, 0.8785, 0.3517], ["H", "2i", 0.3513, 0.6523, 0.1653], ["H", "2i", 0.3419, 0.9554, 0.1826], ["H", "2i", 0.5329, 0.691, 0.8581], ["N", "2i", 0.0382, 0.8292, 0.7869], ["N", "2i", 0.0711, 0.7789, 0.2683], ["S", "2i", 0.3752, 0.7268, 0.6123], ["Cl", "2i", 0.241, 0.1824, 0.9306]], "relaxed_in": "r²SCAN+rVV10", "starting_structure": "a measured one from the Crystallography Open Database"}, "ground_state": {"method": "r²SCAN+rVV10", "program": "dft", "energy_above_hull_meV_per_atom": 117, "band_gap_eV": 3.53, "magnetic_order": "none"}, "notes_on_the_results": {"notes": ["With 2% less and more volume (steps of 0.02 in ln V), and the shape and atoms relaxed, the pressure changes by +0.28 and −0.24 GPa, which is a bulk modulus of 13.1 GPa. Each 1% of volume changes a by 0.31%, b by 0.26% and c by 0.28%, and the angles too.", "The r²SCAN+rVV10 gap changes by −8 meV when squeezed and by +5 meV when stretched, so dE/d ln V is 0.34 eV and dE/dP is −25.6 meV per GPa.", "The least direct gap changes by −9 meV when squeezed and by +6 meV when stretched, so its dE/d ln V is 0.38 eV and its dE/dP is −29.1 meV per GPa.", "A slope of under 1 eV in the volume is within the method's error, so even its sign is unsure.", "The remaining notes are on the crystal's structure and ground state.", "Its volume ends 7% smaller than in the measured structure from which it began. The calculation leaves out thermal and zero-point expansion."]}, "run_times": {"this_property": ["r²SCAN+rVV10 relaxation in a fixed cell, 11 runs (50 atoms, 90 k-points): from 19 s (1 step) to 75 s (10 steps) on 16 vCPUs, summing to 7.1 min.", "r²SCAN+rVV10 single point with band energies, 3 runs (50 atoms, 24 k-points): from 9 s (bands at 48 k-points) to 25 s (bands at 38 k-points) on 16 vCPUs, summing to 44 s.", "Together these used 2.1 vCPU-hours."]}}